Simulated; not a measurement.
{"formula": "Cs2LiAlH6", "space_group": "P-3m1", "property": "electric field gradients and quadrupole couplings", "method": {"name": "r²SCAN", "program": "dft", "known_error": "In our tests on 74 crystals, 83 quadrupole couplings of various elements lay typically 10% from the measured ones, and within 25% four times in five, though small ones can be far off."}, "notes": ["The gradients are for atoms at rest. Vzz is the tensor's principal value of largest size. A coupling is the size of eQVzz/h, for the isotope's tabulated quadrupole moment Q (Stone, IAEA, INDC(NDS)-0833, 2021).", "Our tests had no ²H.", "The remaining notes are on the crystal's structure and ground state.", "The gap in r²SCAN is typically 20 to 30% too narrow, by our tests."], "structure": {"cell": {"a": 6.175, "c": 4.92}, "sites": [["Cs", "2d", "1/3", "2/3", 0.2458], ["Li", "1a", 0, 0, 0], ["Al", "1b", 0, 0, 0.5], ["H", "6i", 0.1311, 0.8689, 0.7175]], "relaxed_in": "r²SCAN", "starting_structure": "a calculated one, made by putting other elements into a structure from the Materials Project or the Crystallography Open Database and relaxing it with the learned potential PET-OMat"}, "values": {"sites": {"Cs": {"Vzz_1e21_V_per_m2": 4.13, "asymmetry": 0.0, "isotope": "133Cs", "quadrupole_coupling_size_MHz": 0.343, "highest_NQR_line_MHz": 0.073}, "Li": {"Vzz_1e21_V_per_m2": 0.0}, "Al": {"Vzz_1e21_V_per_m2": -0.72, "asymmetry": 0.0, "Vzz_axis": "along c", "isotope": "27Al", "quadrupole_coupling_size_MHz": 2.54, "highest_NQR_line_MHz": 0.763}, "H": {"Vzz_1e21_V_per_m2": 0.48, "asymmetry": 0.33, "isotope": "2H", "quadrupole_coupling_size_MHz": 0.033, "highest_NQR_line_MHz": 0.028}}}, "ground_state": {"method": "r²SCAN", "program": "dft", "energy_above_hull_meV_per_atom": 0, "magnetic_order": "none"}, "notes_on_the_results": {"notes": ["By Löwdin's projections, Al's p orbital along the axis of Vzz holds 0.75 electrons, and the two across it 0.68 each on average. These counts move charge from anions to cations, so they compare only between sites with like neighbours, and to about 0.03 electron. In our tests an imbalance of under 0.2 electron followed the gradient poorly.", "At Li, Vzz is under 0.005 in size, and is counted as zero."]}, "run_times": {"this_property": ["r²SCAN single point with electric field gradients (10 atoms, 252 k-points): 6 s on 4 vCPUs (Intel Xeon).", "r²SCAN single point (10 atoms, 252 k-points): 8 s on 4 vCPUs (Intel Xeon).", "Together these used 56 vCPU-seconds."]}}